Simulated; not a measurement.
{"material": "amorphous As₃₂Ge₃₁Te₃₇", "family": "infrared chalcogenide glasses", "design": {"base": "As", "second": "Ge", "second_percent": 31, "third": "Te", "third_percent": 37, "fourth": null, "fourth_percent": 0}, "nominal_atomic_percent": {"As": 32.0, "Ge": 31.0, "Te": 37.0}, "method": "One cell of this glass, which learned potentials quenched from the melt and DFT then relaxed. One cell's values scatter about the glass's. The melts were cooled under a load, which was chosen to bring six trial glasses near their measured densities. So fast a quench leaves more disorder than a real glass has, and the composition may really crystallise or unmix. VASP then calculated the cells in r²SCAN+rVV10 at one k-point, without spin. A cell counts as relaxed if no force is over 0.15 eV/Å. A learned potential proposes how the ions follow a strain or a field, and directions in which it slides are pinned. That can leave one cell's modulus a fifth too high. The moduli are Voigt's averages, an upper bound. Neighbours are counted within 0.4 Å of the sum of their covalent radii but not across four-membered rings, and their means are over the atoms. The mean bond length averages each kind of bond's median. The formation energy is from the elements' crystals and molecules, whose runs had their own cutoff and k-meshes, with no correction. The electrons' responses are plain r²SCAN's. The spectrum is of independent electrons on a finer mesh, with the empty bands raised by HSE06's shift. Tauc's line is fitted where α is 100,000 to 400,000 per cm. The index is at 1550 nm, from that spectrum alone. The index leaves out the defects' absorption, below the Tauc gap or under 0.25 eV in r²SCAN. A nearly gapless cell's index can be a fifth from the others'.", "check_against_measurements": {"summary": "Against measurements on chalcogenide films and glasses, this method's mean error, and its root-mean-square error in a change, were: density 3% low and 4% (32 cases, and 1 with no value); Young's modulus 14% low and 20% (32 cases); index 7% high and 11% (18 cases); dielectric constant κ 4% high and 24% (8 cases, and 2 with no value); Tauc gap 22% low and 29% (27 cases). Over amorphous materials of all sorts, they were 1% high and 2% for 50 bond lengths, and 1% high and 13% for 53 coordination numbers. Between like materials the Tauc gap did no better than predicting no change. There were too few cases to judge dielectric constant κ. No formation energy or thermal conductivity was compared.", "properties": {"density": {"bar": "met", "least_change_taken_as_resolved": "10%"}, "Young's modulus": {"bar": "missed, with an error in a change of 20%, against a bar of 13% and 44% for predicting no change", "least_change_taken_as_resolved": "22%"}, "refractive index": {"bar": "missed, with an error in a change of 11%, against a bar of 3.5% and 22% for predicting no change", "least_change_taken_as_resolved": "13%"}, "mean bond length": {"bar": "missed, with an error in a change of 2.7% among films, against a bar of 2% and 22% for predicting no change", "least_change_taken_as_resolved": "4%"}, "mean coordination number": {"bar": "missed, with an error in a change of 13% (15% among films), against a bar of 10% and 69% for predicting no change", "least_change_taken_as_resolved": "17%"}}, "failed": {"Tauc gap, between like materials": "an error in a change of 29%, against a bar of 9% and 24% for predicting no change"}}, "atoms_in_the_cell": {"As": 32, "Ge": 31, "Te": 37}, "density_g_per_cm3": 5.256, "youngs_modulus_gpa": 28.545, "mean_coordination": 2.96, "mean_bond_length_angstrom": 2.581, "formation_energy_ev_per_atom": 0.073, "static_dielectric_constant": 21.952, "refractive_index": 4.306, "tauc_gap_ev": 0.569, "bulk_modulus_gpa": 21.332, "shear_modulus_gpa": 11.177, "electronic_dielectric_constant": 15.068, "hse06_gap_between_levels_at_gamma_ev": 0.582, "failures": [], "structure_from_the_learned_potential": {"cubic_cell_side_angstrom": 14.296, "positions_angstrom": {"As": [[12.018, 6.728, 1.905], [1.453, 5.903, 1.958], [2.735, 3.863, 12.845], [7.063, 9.07, 6.114], [11.786, 9.537, 9.528], [12.459, 7.725, 11.066], [12.598, 2.041, 4.217], [13.552, 4.838, 1.477], [8.24, 5.101, 6.55], [3.59, 3.186, 4.262], [11.076, 1.602, 0.801], [12.645, 14.226, 14.146], [4.384, 12.307, 9.903], [10.866, 8.529, 12.842], [7.416, 10.244, 12.774], [9.535, 5.234, 14.167], [10.542, 12.778, 3.754], [8.183, 6.888, 11.338], [12.961, 0.457, 6.057], [8.759, 6.633, 3.341], [13.224, 5.076, 13.308], [7.723, 3.523, 14.192], [10.307, 4.949, 2.29], [12.024, 11.977, 0.752], [11.128, 3.686, 5.371], [7.005, 5.288, 4.411], [9.11, 9.185, 11.213], [13.747, 2.794, 8.448], [6.367, 4.823, 8.21], [4.125, 10.24, 5.373], [1.434, 3.018, 6.986], [6.91, 4.109, 11.888]], "Ge": [[6.177, 0.524, 3.632], [5.828, 1.988, 11.254], [10.719, 0.862, 3.123], [13.13, 11.051, 10.873], [0.119, 11.149, 3.788], [5.283, 14.18, 8.42], [1.55, 11.759, 12.959], [4.256, 13.171, 12.177], [11.831, 10.715, 6.265], [11.579, 14.205, 11.894], [2.321, 11.852, 4.789], [12.702, 12.571, 4.926], [1.154, 3.253, 10.256], [2.527, 3.859, 0.992], [1.188, 5.812, 12.658], [12.439, 7.37, 4.287], [2.262, 1.205, 3.642], [9.032, 1.477, 13.648], [8.402, 1.373, 6.607], [6.911, 7.029, 9.204], [4.811, 5.207, 12.648], [13.269, 5.239, 8.468], [5.707, 7.157, 5.281], [1.047, 0.874, 5.792], [12.754, 5.487, 5.998], [5.804, 9.094, 8.244], [7.517, 13.694, 13.185], [8.095, 6.872, 0.987], [9.278, 13.394, 5.834], [6.295, 8.081, 12.434], [11.694, 10.867, 12.876]], "Te": [[9.788, 12.302, 11.82], [2.132, 13.167, 7.052], [8.928, 7.604, 7.321], [0.81, 4.817, 5.106], [4.892, 3.501, 2.023], [1.124, 1.709, 1.37], [5.283, 1.964, 5.786], [4.015, 8.226, 3.658], [3.552, 13.321, 3.019], [8.267, 13.072, 1.433], [5.149, 0.918, 13.589], [13.995, 2.712, 12.503], [8.613, 9.44, 0.729], [9.856, 11.618, 7.694], [4.277, 5.766, 6.986], [1.133, 9.92, 11.129], [11.124, 5.733, 9.919], [1.133, 6.057, 9.986], [10.697, 9.305, 4.366], [3.254, 9.491, 7.735], [6.704, 11.142, 9.637], [13.097, 13.498, 9.917], [1.763, 7.686, 0.05], [13.492, 9.191, 7.589], [10.546, 2.585, 7.69], [0.236, 11.274, 1.111], [8.542, 2.093, 3.94], [0.467, 8.585, 4.34], [7.525, 0.586, 9.9], [4.309, 7.198, 10.953], [3.988, 11.176, 13.793], [10.415, 2.173, 11.518], [6.75, 12.727, 5.284], [5.507, 6.883, 0.401], [3.919, 2.044, 9.491], [7.091, 11.069, 2.977], [1.872, 14.013, 11.6]]}}, "structure_relaxed_by_dft": {"cubic_cell_side_angstrom": 14.358, "positions_angstrom": {"As": [[12.012, 6.756, 1.911], [1.292, 5.985, 1.86], [2.505, 3.816, 12.858], [7.213, 9.072, 6.157], [11.758, 9.543, 9.523], [12.485, 7.721, 11.022], [12.702, 2.146, 4.258], [13.503, 4.829, 1.399], [8.213, 5.066, 6.632], [3.575, 3.251, 4.248], [11.094, 1.6, 0.807], [12.668, 14.24, 14.26], [4.479, 12.337, 9.986], [10.966, 8.491, 12.888], [7.488, 10.185, 12.863], [9.509, 5.162, 14.332], [10.626, 12.93, 3.817], [8.243, 6.846, 11.366], [13.074, 0.527, 6.098], [8.796, 6.644, 3.45], [13.107, 5.005, 13.276], [7.685, 3.433, 14.342], [10.336, 4.958, 2.388], [12.117, 11.951, 0.791], [11.202, 3.775, 5.45], [7.019, 5.284, 4.475], [9.183, 9.136, 11.28], [14.019, 2.779, 8.413], [6.32, 4.822, 8.277], [4.225, 10.358, 5.397], [1.605, 3.078, 6.956], [6.886, 4.082, 12.037]], "Ge": [[6.221, 0.588, 3.598], [5.866, 1.952, 11.322], [10.822, 0.931, 3.176], [13.145, 11.074, 10.858], [0.118, 11.228, 3.792], [5.447, 14.151, 8.444], [1.368, 11.81, 12.863], [4.18, 13.209, 12.237], [11.884, 10.822, 6.27], [11.604, 14.245, 11.997], [2.353, 11.908, 4.784], [12.804, 12.703, 4.96], [1.394, 3.314, 10.23], [2.397, 3.919, 0.954], [0.983, 5.814, 12.605], [12.545, 7.441, 4.288], [2.289, 1.228, 3.61], [9.019, 1.394, 13.764], [8.438, 1.468, 6.692], [6.776, 7.017, 9.349], [4.733, 5.141, 12.798], [13.303, 5.141, 8.498], [5.768, 7.199, 5.346], [1.111, 0.913, 5.789], [12.923, 5.544, 6.007], [5.939, 9.167, 8.291], [7.492, 13.703, 13.329], [8.09, 6.849, 1.097], [9.344, 13.523, 5.923], [6.425, 7.985, 12.578], [11.811, 10.873, 12.94]], "Te": [[9.826, 12.332, 11.975], [2.192, 13.242, 7.036], [9.003, 7.539, 7.354], [0.921, 4.885, 5.088], [4.797, 3.615, 1.962], [1.062, 1.71, 1.379], [5.268, 2.011, 5.751], [4.096, 8.309, 3.707], [3.626, 13.413, 3.02], [8.357, 13.178, 1.482], [5.089, 0.909, 13.661], [14.075, 2.674, 12.488], [8.661, 9.399, 0.769], [9.854, 11.61, 7.7], [4.272, 5.826, 7.022], [1.14, 9.996, 10.932], [11.147, 5.695, 9.897], [1.086, 6.147, 9.898], [10.779, 9.357, 4.353], [3.378, 9.677, 7.778], [6.815, 11.153, 9.784], [13.061, 13.561, 9.948], [1.556, 7.739, 14.266], [13.522, 9.269, 7.606], [10.659, 2.601, 7.733], [0.348, 11.575, 1.159], [8.632, 2.161, 4.007], [0.493, 8.693, 4.471], [7.608, 0.579, 9.961], [4.405, 7.235, 11.076], [3.838, 11.166, 13.786], [10.451, 2.16, 11.669], [6.778, 12.86, 5.285], [5.512, 6.883, 0.472], [4.088, 2.029, 9.399], [7.154, 11.199, 3.012], [1.865, 14.061, 11.429]]}}, "run_times": ["melt and quench on a learned NEP in LAMMPS, and an anneal on PET-MAD-S 1.6, 6 runs (100 atoms): 1,640 to 2,035 s each on 4 vCPUs (AMD EPYC).", "r²SCAN+rVV10 relaxation in VASP, 6 runs (100 atoms): 422 to 1,493 s each on 16 vCPUs (AMD EPYC, Intel Xeon).", "r²SCAN response to a field in VASP, 3 runs (100 atoms): 2,763 to 4,295 s each on 16 vCPUs (AMD EPYC).", "r²SCAN+rVV10 force constants in VASP, 3 runs (100 atoms): 408 to 641 s each on 16 vCPUs (AMD EPYC, Intel Xeon).", "r²SCAN+rVV10 elastic constants in VASP, 6 runs (100 atoms): 597 to 1,539 s each on 16 vCPUs (AMD EPYC).", "HSE06 levels in VASP, 4 runs (100 atoms): 154 to 267 s each on 16 vCPUs (AMD EPYC, Intel Xeon).", "r²SCAN optical spectrum in VASP, 4 runs (100 atoms): 530 to 701 s each on 16 vCPUs (AMD EPYC).", "r²SCAN response to a field in VASP, with no result: 6,997 s on 16 vCPUs (AMD EPYC)."]}